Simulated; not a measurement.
{"formula": "SrS3", "space_group": "P-42_1m", "property": "Pockels effect", "method": {"name": "r²SCAN perturbation theory for χ⁽²⁾, the Raman tensors, the Born charges and the vibrations at Γ, in a clamped cell at 0 K and at low optical frequency", "program": "The DFT code, with our own scripts for combining those by Veithen, Gonze and Ghosez's formula", "known_error": "In our tests on ten bulk crystals with gaps over 1.5 eV in r²SCAN, a main entry was typically 16% from the measured one and 0.6 to 1.3 times it, but three or four times off against films of AlN and GaN, and other entries were rougher."}, "notes": ["r is in Voigt's notation, with x, y and z along a, b and c. Symmetry gives the entries that aren't listed, and all change sign in the inverted crystal.", "Each largest value is over all polarisations of the light and directions of the field. The field's sense, which isn't given, is the one that makes r positive, and its parts' signs follow that.", "A field E changes the refractive index n by −n³rE/2.", "A direction in square brackets is a lattice vector's.", "The remaining notes are on the crystal's structure and ground state.", "The gap in r²SCAN is typically 20 to 30% too narrow, by our tests."], "caution": "The crystal's structure or ground state is in some doubt; see the notes after the results.", "structure": {"cell": {"a": 6.752, "c": 3.961}, "sites": [["Sr", "2a", 0, 0, 0], ["S", "2c", 0, 0.5, 0.1936], ["S", "4e", 0.1846, 0.6846, 0.4734]], "relaxed_in": "r²SCAN", "starting_structure": "a calculated one from the Materials Cloud three-dimensional crystals database, as copied in the data set Massive Atomic Diversity"}, "values": {"largest_r_pm_per_V": 0.99, "largest_n3r_pm_per_V": 13.4, "largest_n3r_over_the_permittivity_along_the_field_pm_per_V": 1.05, "of_the_largest_r": {"light_polarised": "at θ = 52° from z and φ = 45° from x", "field": "at θ = 60° from z and φ = 45° from x", "electrons_part_pm_per_V": 0.36, "ions_part_pm_per_V": 0.63, "clamped_permittivity_along_the_field": 13.4, "vibrations_that_give_most": [{"frequency_cm-1": 149, "part_pm_per_V": -0.6, "kinetic_energy": "93% on S"}, {"frequency_cm-1": 91, "part_pm_per_V": 0.42, "kinetic_energy": "75% on Sr and 25% on S"}, {"frequency_cm-1": 98, "part_pm_per_V": 0.38, "kinetic_energy": "63% on Sr and 37% on S"}]}, "of_the_largest_n3r_over_the_permittivity": {"light_polarised": "along [111]", "field": "at θ = 31° from z and φ = 45° from x", "refractive_index": 2.41, "r_pm_per_V": 0.9, "electrons_part_pm_per_V": 0.32, "ions_part_pm_per_V": 0.58, "clamped_permittivity_along_the_field": 12.1, "vibrations_that_give_most": [{"frequency_cm-1": 247, "part_pm_per_V": -0.55, "kinetic_energy": "99% on S"}, {"frequency_cm-1": 446, "part_pm_per_V": 0.48, "kinetic_energy": "100% on S"}]}, "r_pm_per_V": {"r41": 0.89, "r63": 0.79}, "electrons_parts_pm_per_V": {"r41": 0.32, "r63": 0.28}, "ions_parts_pm_per_V": {"r41": 0.57, "r63": 0.51}, "refractive_indices_for_light_polarised": {"across c": 2.433, "along c": 2.288}}, "ground_state": {"method": "r²SCAN", "program": "dft", "energy_above_hull_meV_per_atom": 40, "magnetic_order": "none"}, "notes_on_the_results": {"notes": ["The electrons' response keeps r²SCAN's own gap, which is about 1.9 eV on its k-mesh, though a mesh can miss the band edges. The cell is clamped, as above its acoustic resonances, so the part that a piezoelectric strain adds is left out.", "The product n³r is largest for about the same light and field as r.", "The remaining notes are on the crystal's structure and ground state.", "Another structure of this formula, one from the Materials Project in space group Aea2, lies 7 meV per atom below the crystal."]}, "run_times": {"this_property": ["r²SCAN DFPT Raman tensors and χ⁽²⁾ with their ground state (8 atoms, 96 k-points, 200-point k-mesh for the density and further k-points of its own for the field's response): 60 s on 16 vCPUs (AMD EPYC).", "r²SCAN DFPT Γ-point phonons, permittivity and Born charges with their ground state (8 atoms, 80 k-points, further k-points of its own for the field's response): 18 s on 16 vCPUs (AMD EPYC).", "Together these used 21 vCPU-minutes."]}}